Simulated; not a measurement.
{"formula": "HfZr2Bi3", "space_group": "Cmcm", "property": "plasma frequency and Fermi velocity", "method": {"name": "r²SCAN+rVV10", "program": "The DFT code and BoltzTraP2 26.3.1", "known_error": "In our tests on 28 metals, its plasma frequencies missed the measured ones by 13% in the median and were mostly too high, most of all in the magnets Fe and FeSn, at 1.7 and 2.6 times the measured."}, "notes": ["BoltzTraP2 interpolated the bands from 926 irreducible k-points. The sums over the Fermi surface are at 300 K, without spin–orbit coupling. The plasma frequency is Drude's, unscreened. All electrons are taken to have one mean free path λ, which isn't calculated. Correlations that make electrons heavier are left out."], "structure": {"cell": {"a": 3.835, "b": 10.784, "c": 14.367}, "sites": [["Hf", "4c", 0, 0.1067, 0.25], ["Zr", "8f", 0, 0.4282, 0.1095], ["Bi", "4c", 0, 0.8209, 0.25], ["Bi", "8f", 0, 0.1416, 0.0507]], "relaxed_in": "r²SCAN+rVV10", "starting_structure": "a calculated one, made by putting other elements into a structure from the Materials Project or the Crystallography Open Database and relaxing it with the learned potential PET-OMat"}, "values": {"plasma_frequency_eV": 2.3, "rms_fermi_velocity_1e5_m_per_s": 3.07, "resistivity_times_mean_free_path_1e-16_ohm_m2": 30.4, "lowest_plasma_frequency_eV": 2.0, "highest_plasma_frequency_eV": 2.62, "resistivity_times_mean_free_path_along_best_axis_1e-16_ohm_m2": 23.9, "resistivity_times_mean_free_path_along_worst_axis_1e-16_ohm_m2": 39.1}, "ground_state": {"method": "r²SCAN+rVV10", "program": "dft", "energy_above_hull_meV_per_atom": 0, "magnetic_order": "none"}, "notes_on_the_results": {"notes": ["The plasma frequency is 2.62 eV along c, 2.24 along a and 2.00 along b, with a root mean square of 2.30. On their own k-mesh, these sums have 0.53 states per eV and atom at the Fermi level.", "The resistivity times λ is 23.9 × 10⁻¹⁶ Ω m² along c, 32.1 along a and 39.1 along b, with a harmonic mean of 30.4."]}, "run_times": {"this_property": ["r²SCAN+rVV10 single point with band energies, 7 runs (12 atoms, 160 k-points): from 11 s (bands at 60 k-points) to 43 s (bands at 320 k-points) on 16 vCPUs (AMD EPYC), summing to 3.9 min.", "BoltzTraP2, band interpolation and Boltzmann transport, 4 runs (12 atoms, 8 bands): from 3 s (60 irreducible k-points) to 7 s (926 irreducible k-points) on 4 vCPUs (AMD EPYC), summing to 16 s.", "Together these used 63 vCPU-minutes."]}}